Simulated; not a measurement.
{"material": "YCd", "space_group": "Pm-3m (221)", "method": "Plane-wave PAW DFT in our DFT code, on a perfect, fully ordered crystal, which may really be disordered, or stable only at another pressure or temperature. The main method, r²SCAN, relaxed it at 0 K within its space group, and searched its primitive cell for a lower electronic or magnetic state. Its Fermi surface is in r²SCAN, PBEsol, LAK (the meta-GGA of Lebeda, Aschebrock and Kümmel), HSE06 and r²SCAN with spin–orbit coupling, all from that structure and any moments, with no further search. Spin–orbit coupling is left out unless it's named. The interpolated bands were cut into sheets at a row of energies, for a thermal mean at 295 K, and Chambers's formula was summed over the electrons' semiclassical orbits on them, without magnetic breakdown. Except in any section on phonons, the scattering isn't calculated. Every state is assumed to have either the same mean free path λ or the same relaxation time, whose size then cancels from the weak-field Hall coefficient.", "definitions": "The Hall tensor R is that of E = (R B) × J, and is negative for electrons. Its mean is a third of its trace. The Hall density is 1/|eR|, from that mean, and counts the carriers only for a single round pocket. ρλ is the resistivity times an equal path, and its mean is that of the mean conductivity. The Hall mobility is the size of the mean R over the mean resistivity, so in an anisotropic metal it mixes directions. It's left out where the anisotropy is extreme, or puts it above the mobility for every choice of axes. The ballistic conductance is per area of the named plane. x lies along a, y in the plane of a and b, and z at right angles to both.", "tests": "Our tests, as shares of a Hall tensor's largest component (or of 0.5e-10 m³/C, if that is more), for assumed scattering: in the main method, finer meshes and sheets moved about 4,000 metals' tensors at 0 K by a median 0.3%, about one in 100 by over 10%, and the worst by 56%. Our own sum over the triangles stands in for the orbits where the usual sheets failed, where ρλ differs over tenfold between directions, or where the tensors at 0 and 295 K lie very far apart. In PBEsol, VASP with BoltzTraP2 repeated 131 cells of up to 8 atoms within a median 2.5% for equal paths and 5% for equal times, though a tenth were over about 20% off, and the worst 73%. The finer settings moved the mean transverse magnetoresistance at 100 T nm by a median 0.3% of itself and up to 20%, where it's over 0.001%. HSE06's k-mesh is twice as coarse as the others', and neither it nor the phonons' meshes were tested.", "lab_check": "Our Hall coefficients missed their lab check, which was fixed beforehand for equal paths. In 15 nonmagnetic compounds at room temperature, two of them silicides and none an aluminide, the main method's differed from the measured ones by a median 59%, with one sign wrong, and 5 of 14 elements' signs were wrong too. For equal times the compounds' differed by 57%, with no sign wrong. With the phonons' own scattering they differed by 39%, with no sign wrong, in the 14 that gave a value. Most of the measurements are of films or were read off figures, and three doubtful ones were left out. Other studies of three of our worst misses, which we looked for only afterwards, differ from those used by up to tenfold and lie nearer to ours, so these figures may overstate our errors up to twofold.", "series": ["The Cd–Y system: Hall coefficients", "Crystals in Pm-3m with 1 Cd and 1 X in the primitive cell: Hall coefficients", "Crystals in Pm-3m with 1 Y and 1 X in the primitive cell: Hall coefficients"], "with_the_phonons'_scattering": {"method": "The linearised Boltzmann equation was solved at 295 K, at each functional's own 0 K lattice and without spin–orbit coupling, with harmonic phonons and their couplings from density-functional perturbation theory. It leaves out thermal expansion, anharmonicity, defects and all other scattering. The mean free path is ρλ over the resistivity, averaged over three axes.", "by_method": {"r²SCAN": {"Hall_coefficient_1e-10_m3_C": 0.541, "resistivity_uohm_cm": 28.1, "mean_free_path_nm": 4.58, "Hall_mobility_cm2_V_s": 1.9, "cell_lengths_A": [3.737, 3.737, 3.737]}, "PBEsol": {"Hall_coefficient_1e-10_m3_C": 1.79, "resistivity_uohm_cm": 40.9, "mean_free_path_nm": 2.99, "Hall_mobility_cm2_V_s": 4.4, "cell_lengths_A": [3.69, 3.69, 3.69]}, "RPBE": {"Hall_coefficient_1e-10_m3_C": 0.906, "resistivity_uohm_cm": 31.2, "mean_free_path_nm": 4.15, "Hall_mobility_cm2_V_s": 2.9, "cell_lengths_A": [3.797, 3.797, 3.797]}}, "the_resistivity's_lab_check": "This method missed its lab check. At room temperature the main method differed from the measured phonon-limited resistivities of 10 compounds by a factor of 1.6 on average (7 too low). Studies of one compound can differ by 70%. It differed from 16 less certain values, most of which include defects' resistance, by a factor of 1.9 on average (15 too low)."}, "Hall_coefficient_at_295_K_for_assumed_scattering_1e-10_m3_C": {"r²SCAN": {"equal_mean_free_paths": 1.58, "equal_relaxation_times": 1.73}, "PBEsol": {"equal_mean_free_paths": 1.63, "equal_relaxation_times": 2.36}, "LAK": {"equal_mean_free_paths": 1.63, "equal_relaxation_times": 1.63}, "HSE06": {"equal_mean_free_paths": 1.62, "equal_relaxation_times": 1.22}, "r²SCAN with spin–orbit coupling": {"equal_mean_free_paths": 1.49, "equal_relaxation_times": 1.78}}, "its_mean_for_equal_paths": {"sign": "All 5 methods with a value have it positive, though they share that assumption.", "range_across_methods_1e-10_m3_C": 0.14, "as_percent_of_their_mean_size": 8.8}, "from_that_mean": {"r²SCAN": {"sign": "as of holes", "Hall_density_1e22_per_cm3": 3.94, "Hall_density_per_atom": 1.03, "Hall_mobility_for_each_nm_of_path_cm2_V_s": 1.23}, "PBEsol": {"sign": "as of holes", "Hall_density_1e22_per_cm3": 3.82, "Hall_density_per_atom": 0.998, "Hall_mobility_for_each_nm_of_path_cm2_V_s": 1.3}, "LAK": {"sign": "as of holes", "Hall_density_1e22_per_cm3": 3.83, "Hall_density_per_atom": 1.0, "Hall_mobility_for_each_nm_of_path_cm2_V_s": 1.25}, "HSE06": {"sign": "as of holes", "Hall_density_1e22_per_cm3": 3.86, "Hall_density_per_atom": 1.01, "Hall_mobility_for_each_nm_of_path_cm2_V_s": 1.24}, "r²SCAN with spin–orbit coupling": {"sign": "as of holes", "Hall_density_1e22_per_cm3": 4.19, "Hall_density_per_atom": 1.09, "Hall_mobility_for_each_nm_of_path_cm2_V_s": 1.13}}, "by_band_in_r²SCAN_for_equal_paths": {"about": "The bands near the Fermi level, upwards in energy, but for those with next to no part. Two that a screw axis sticks together on a face of the zone count as one.", "bands": [{"percent_of_the_conductivity": 18.4, "part_of_the_mean_Hall_coefficient_1e-10_m3_C": 1.09}, {"percent_of_the_conductivity": 81.6, "part_of_the_mean_Hall_coefficient_1e-10_m3_C": 0.495}]}, "magnetoresistance": {"about": "The rise of the resistivity in a field, in % and to no finer than 0.001, for equal paths. It depends only on the field times the path. A mean is over fields and currents along x, y and z. These values have no lab check.", "transverse_mean": {"r²SCAN": {"100 T nm": 1.5, "1000 T nm": 24.0}, "PBEsol": {"100 T nm": 1.6, "1000 T nm": 26.0}, "LAK": {"100 T nm": 1.3, "1000 T nm": 24.0}, "HSE06": {"100 T nm": 1.3, "1000 T nm": 23.0}, "r²SCAN with spin–orbit coupling": {"100 T nm": 1.2, "1000 T nm": 24.0}}, "longitudinal_mean": {"r²SCAN": {"100 T nm": 0.35, "1000 T nm": 6.5}, "PBEsol": {"100 T nm": 0.58, "1000 T nm": 9.6}, "LAK": {"100 T nm": 0.3, "1000 T nm": 5.9}, "HSE06": {"100 T nm": 0.24, "1000 T nm": 4.8}, "r²SCAN with spin–orbit coupling": {"100 T nm": 0.22, "1000 T nm": 5.9}}}, "Fermi_surface": {"r²SCAN": {"rho_lambda_1e-16_ohm_m2": 12.9, "mean_speed_1e5_m_s": 5.02, "ballistic_conductance_1e15_S_m2": {"(001)": 0.537, "(110)": 0.601, "(111)": 0.607}}, "PBEsol": {"rho_lambda_1e-16_ohm_m2": 12.5, "mean_speed_1e5_m_s": 4.06, "ballistic_conductance_1e15_S_m2": {"(001)": 0.568, "(110)": 0.615, "(111)": 0.604}}, "LAK": {"rho_lambda_1e-16_ohm_m2": 13.0, "mean_speed_1e5_m_s": 5.21, "ballistic_conductance_1e15_S_m2": {"(001)": 0.529, "(110)": 0.593, "(111)": 0.601}}, "HSE06": {"rho_lambda_1e-16_ohm_m2": 13.1, "mean_speed_1e5_m_s": 6.24, "ballistic_conductance_1e15_S_m2": {"(001)": 0.52, "(110)": 0.591, "(111)": 0.605}}, "r²SCAN with spin–orbit coupling": {"rho_lambda_1e-16_ohm_m2": 13.2, "mean_speed_1e5_m_s": 4.98, "ballistic_conductance_1e15_S_m2": {"(001)": 0.522, "(110)": 0.585, "(111)": 0.593}}}, "at_0_K": {"Hall_coefficient_1e-10_m3_C": {"r²SCAN": {"equal_mean_free_paths": 1.53, "equal_relaxation_times": 1.37}}, "largest_change_of_a_component_with_finer_meshes_and_sheets_in_r²SCAN": {"equal_mean_free_paths": {"1e-10_m3_C": 0.003, "percent_of_the_largest_component": 0.2}, "equal_relaxation_times": {"1e-10_m3_C": 0.005, "percent_of_the_largest_component": 0.3}}}, "copper_calculated_likewise": {"Hall_coefficient_at_295_K_1e-10_m3_C": {"with_the_phonons'_scattering": {"r²SCAN": -0.399, "PBEsol": -0.389, "RPBE": -0.477}, "equal_mean_free_paths": {"r²SCAN": -0.357, "PBEsol": -0.358, "LAK": -0.35, "HSE06": -0.375}, "equal_relaxation_times": {"r²SCAN": -0.452, "PBEsol": -0.453, "LAK": -0.444, "HSE06": -0.472}}, "transverse_magnetoresistance_at_100_T_nm_percent": {"r²SCAN": 0.027, "PBEsol": 0.027, "LAK": 0.027, "HSE06": 0.028}}, "structure_in_r²SCAN": {"conventional_cell": {"lengths_A": [3.7373, 3.7373, 3.7373], "angles_deg": [90.0, 90.0, 90.0]}, "primitive_vectors_A": [[3.7373, 0.0, 0.0], [0.0, 3.7373, 0.0], [0.0, 0.0, 3.7373]], "fractional_sites": [["Y", 0.0, 0.0, 0.0], ["Cd", 0.5, 0.5, 0.5]]}, "run_times": ["r²SCAN relaxation of the crystal, with a search for lower electronic states, in our DFT code (2 atoms): 20 s on 32 vCPUs (AMD EPYC 9755).", "r²SCAN Fermi sheets at 295 K, with their orbits in a magnetic field, in our DFT code (2 atoms): 98 s on 16 vCPUs (Intel Xeon).", "r²SCAN Fermi sheets at 0 K, with their orbits in a magnetic field, in our DFT code, 2 runs (2 atoms): 9 to 15 s each on 16 vCPUs (AMD EPYC, AMD EPYC 9755).", "PBEsol Fermi sheets at 295 K, with their orbits in a magnetic field, in our DFT code (2 atoms): 103 s on 16 vCPUs (Intel Xeon).", "LAK Fermi sheets at 295 K, with their orbits in a magnetic field, in our DFT code (2 atoms): 51 s on 16 vCPUs (AMD EPYC).", "HSE06 Fermi sheets at 295 K, with their orbits in a magnetic field, in our DFT code (2 atoms): 84 s on 16 vCPUs (Intel Xeon).", "r²SCAN with spin–orbit coupling Fermi sheets at 295 K, with their orbits in a magnetic field, in our DFT code (2 atoms): 55 s on 16 vCPUs (AMD EPYC).", "r²SCAN phonons and their Hall coefficient, in our DFT code (2 atoms): 278 s on 32 vCPUs (AMD EPYC 9755).", "PBEsol relaxation of the crystal, with a search for lower electronic states, in our DFT code (2 atoms): 17 s on 32 vCPUs (AMD EPYC 9755).", "PBEsol phonons and their Hall coefficient, in our DFT code (2 atoms): 191 s on 32 vCPUs (Intel Xeon).", "RPBE relaxation of the crystal, with a search for lower electronic states, in our DFT code (2 atoms): 23 s on 32 vCPUs (Intel Xeon).", "RPBE phonons and their Hall coefficient, in our DFT code (2 atoms): 214 s on 32 vCPUs (Intel Xeon)."]}